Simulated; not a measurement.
{"formula": "Ba2MgC6O6N6", "space_group": "R-3", "property": "point defect", "of": {"defect": "Co on Mg's site"}, "method": {"name": "HSE06 supercell at one k-point, with the atoms held where r²SCAN left them after a search in PBEsol, and corrected for its size", "program": "VASP 6.6.1, with our DFT code for the band gap and the permittivities, and pydefect 0.10.1 for the correction", "known_error": "Twelve levels of V to Ni in five semiconductors, none an oxide or halide, lay 0.2 eV too near the valence band on average and up to 0.75."}, "notes": ["Charges from +3 to −1 were calculated, in a supercell of 84 atoms whose images lie 9.9 Å apart. There, at one mean-value k-point, away from Γ, VASP relaxed 25 defect structures with PBEsol, and then, with r²SCAN, the best at each charge that the defect held. A relaxation stops, often at its first step in the second functional, once it is predicted to gain under 4 meV more in the first or 8 meV in the second, and that gain is counted. One that runs out of steps may have up to 50 meV left. The size correction (after Kumagai and Oba) uses a static permittivity of 6.9 to 8.7 by axis.", "VASP then ran HSE06 on five of the defect's structures and on the perfect cell, with the atoms held. Those are the states that were stable in r²SCAN or might become so, with any other spin that lay lowest in PBEsol but that neither of the two could hold, and the hybrid hasn't tested any other charge. The valence-band top is the perfect cell's highest level, moved by r²SCAN's step from its k-point to the true top, and the gap of 5.7 eV is HSE06's by our DFT code.", "Where Co has a partly filled d or f shell, its levels are less sure, since its structures and spins come from semilocal functionals, and a hybrid too can misplace such a shell.", "Only the nearest neighbours are listed, so longer bonds may be left out.", "The remaining notes are on the crystal's structure and ground state.", "The gap in r²SCAN is typically 20 to 30% too narrow, by our tests."], "caution": "Some of these results are doubtful; see the notes after them.", "structure": {"cell": {"a": 6.986, "c": 16.975}, "sites": [["Ba", "6c", 0, 0, 0.216], ["Mg", "3a", 0, 0, 0], ["C", "18f", 0.0583, 0.2121, 0.5896], ["O", "18f", 0.0265, 0.7772, 0.0778], ["N", "18f", 0.0595, 0.219, 0.4101]], "relaxed_in": "r²SCAN", "starting_structure": "a measured one from the Crystallography Open Database"}, "values": {"host_band_gap_eV": 5.69, "stable_charges": [1, 0, -1], "transition_levels": [{"charges": "+1/0", "above_valence_band_eV": 0.75, "below_conduction_band_eV": 4.95}, {"charges": "0/-1", "above_valence_band_eV": 4.97, "below_conduction_band_eV": 0.73}]}, "ground_state": {"method": "r²SCAN", "program": "our DFT code", "energy_above_hull_meV_per_atom": 2, "magnetic_order": "none"}, "notes_on_the_results": {"notes": ["As the Fermi level rises through the gap, the defect's charge goes from +1 to 0, then −1. (+1/0) lies 0.75 eV above the valence-band top and 4.95 eV below the conduction-band bottom. (0/−1) lies 4.97 eV above the valence-band top and 0.73 eV below the conduction-band bottom.", "Counting from the valence-band top, the study from r²SCAN's energies, in the same gap, has (+2/+1) at 0.19 eV; (+1/0) at 1.29 eV; (0/−1) at 4.50 eV.", "At a charge of +1, with four unpaired electrons and 81% of the atoms' spin on one Co, it has 6 O at 1.98 to 2.10 Å, where Mg had 6 O at 2.12 Å. At a charge of 0, with three unpaired electrons and 94% of the atoms' spin on one Co, it has 6 O at 2.12 Å, where Mg had 6 O at 2.12 Å. At a charge of −1, with two unpaired electrons and 96% of the atoms' spin on one Co, it has 6 O at 2.20 Å, where Mg had 6 O at 2.12 Å.", "In r²SCAN another spin lay about as low at a charge of +2 and +1. The hybrid may not have been run with that spin, so such a charge may be more stable than it seems here.", "HSE06 often makes so wide a gap too narrow, by a few tenths of an eV or, in the widest, by over 2 eV, so levels may lie further from one edge or both than is given, and one just inside the true gap may be missed."]}, "run_times": {"this_property": ["Our DFT code, r²SCAN single point (21 atoms, 50 k-points): 9 s on 4 vCPUs (AMD EPYC).", "Our DFT code, HSE06 single point with band energies (21 atoms, 3×3×3 k-mesh, bands at 2 k-points): 35 s on 16 vCPUs (AMD EPYC).", "Our DFT code, r²SCAN single point with band energies (21 atoms, 98 k-points, bands at 4 k-points): 12 s on 4 vCPUs (AMD EPYC).", "Our DFT code, r²SCAN DFPT Γ-point phonons, permittivity and Born charges with their ground state (21 atoms, 50 k-points, further k-points of its own for the field's response): 28 s on 16 vCPUs (AMD EPYC).", "pydefect, finite-size charge corrections, 35 runs: 2 to 4 s each on 4 vCPUs, summing to 82 s.", "Its runs, timed or not, include those on the perfect crystal, and the semilocal search for the defect's structures."]}}